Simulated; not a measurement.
{"formula": "CuGaO2", "space_group": "R-3m", "property": "band gap's change with temperature", "method": {"name": "the non-adiabatic theory of Allen, Heine and Cardona, with r²SCAN's electrons and harmonic phonons from displaced atoms in a supercell, and a learned potential's thermal expansion", "program": "VASP 6.6.1, with our DFT code for the Born charges, the electronic permittivity and the expansion's effect on the gap; UPET 0.3.1 for the learned potentials; phonopy 4.13.0 to test the phonons; and our own scripts for the force constants, the longest polar waves, Fröhlich's estimate and the expansion", "known_error": "In our tests on tetrahedral group IV, III–V and II–VI semiconductors, 12 slopes near 300 K were typically 12% off measurement, mostly too gentle, and 15 zero-point shifts 40% off (most against the values in Miglio et al., arXiv:2011.12765), mostly too large in size, but other crystals may err far more: in LiH the method missed nearly all of the gap's measured fall from 0 to 300 K."}, "notes": ["Each shift, and each change of the cell, is from the static crystal, whose atoms are at rest. A band edge's shift is positive upward in energy. The edges' wave vectors are the ground state's, and a real or warm crystal may order its valleys otherwise. Excitons, spin–orbit coupling and the phonons' anharmonicity are left out.", "The thermal expansion is by the quasi-harmonic approximation to first order, in the learned potential PET-OMAD, on a structure that the potential relaxed and DFT didn't. Its strains are put on the cell that is given, and DFT gives their effect on the gap.", "Such potentials' expansions are typically 10 to 20% off measurement, and sometimes far more, and they often err on which axis expands more.", "The phonons were calculated in one supercell, of 128 atoms and with one wave vector for its electrons, and interpolated to a mesh of 28×28×28, with a correction for longer polar waves.", "A broadening of the levels by 20 meV leaves the polar phonons' part of the slope unsure by about 20%, and usually too steep.", "The real gap of some compounds of Cu widens with warming. If this is such a crystal, even the slope's sign may be wrong. After our tests, and with our DFT code, this method gave PbTe +0.03 meV/K in all and −0.08 at a fixed lattice, against a measured +0.3 to +0.5 (quoted in arXiv:1809.02643).", "Fröhlich's binding, αħω, is what the field of the polar phonons alone would give a carrier at its band edge, and is only for comparison. Its mass is the square of the mean of √m over directions and over the edge's bands, a polar phonon's energy from the edge.", "A band edge's k is in the reciprocal vectors of the cell that is given.", "The gap at 300 K is the ground state's gap plus the shift, so it has that gap's error.", "The remaining notes are on the crystal's structure and ground state.", "r²SCAN puts Cu's and Ag's filled d levels too high, so such a compound's gap is typically 0.8 to 1.5 eV too narrow, and can close."], "structure": {"cell": {"a": 2.966, "c": 17.148}, "sites": [["Cu", "3a", 0, 0, 0], ["Ga", "3b", 0, 0, 0.5], ["O", "6c", 0, 0, 0.1079]], "relaxed_in": "r²SCAN", "starting_structure": "a calculated one from the Materials Project"}, "values": {"slope_at_300_K_meV_per_K": -0.36, "zero_point_shift_meV": -246, "shift_at_300_K_meV": -307, "change_from_0_to_300_K_meV": -61, "band_gap_at_300_K_in_r²SCAN_eV": 0.99, "by_vibrations_at_a_fixed_lattice": {"slope_at_300_K_meV_per_K": -0.28, "zero_point_shift_meV": -204, "shift_at_300_K_meV": -255}, "by_thermal_expansion": {"slope_at_300_K_meV_per_K": -0.08, "zero_point_shift_meV": -42, "shift_at_300_K_meV": -52}, "valence_edge_at_a_fixed_lattice": {"at": "a point near k = (0.14, 0.43, 1)", "slope_at_300_K_meV_per_K": 0.01, "zero_point_shift_meV": 104, "shift_at_300_K_meV": 102}, "conduction_edge_at_a_fixed_lattice": {"at": "Γ", "slope_at_300_K_meV_per_K": -0.27, "zero_point_shift_meV": -100, "shift_at_300_K_meV": -153}, "frohlich_coupling": {"hole": 1.7, "electron": 0.75}, "frohlich_binding_meV": {"hole": 127, "electron": 54}, "frohlich_mass_m_e": {"hole": 2.7, "electron": 0.5}, "mean_electronic_permittivity": 5.5, "mean_static_permittivity": 9.5, "mean_polar_phonon_meV": 72, "mean_phonon_meV": 44, "rms_displacement_along_one_axis_pm": {"O": {"0 K": 4.9, "300 K": 6.9}, "Cu": {"0 K": 4.7, "300 K": 9.9}, "Ga": {"0 K": 3.5, "300 K": 6.3}}, "volume_change_in_a_learned_potential_percent": {"0 K": 0.79, "300 K": 1.15}, "axes_change_at_300_K_in_a_learned_potential_percent": {"a": 0.48, "c": 0.18}}, "measured": ["Measured: band gap 2.55 eV (powder, optical absorption)."], "ground_state": {"method": "r²SCAN", "program": "our DFT code", "energy_above_hull_meV_per_atom": 0, "band_gap_eV": 1.3, "magnetic_order": "none"}, "notes_on_the_results": {"notes": ["A second learned potential, PET-MAD, gives its own expansion, likewise of a structure that it relaxed, which moves the gap by −41 meV at 0 K and −53 meV at 300 K, with a slope of −0.089 meV/K.", "Halving that mesh moves the shifts at 0 and 300 K by 9 and 8 meV, and the slope by 0.01 meV/K.", "In VASP's runs for the vibrations, the gap between the wave vectors of the ground state's edges is 1.31 eV before any shift."]}, "run_times": {"this_property": ["Our DFT code, r²SCAN single point, 8 runs (4 atoms): from 2 s (432 k-points) to 6 s (1,323 k-points) on 4 vCPUs, summing to 29 s.", "Our DFT code, r²SCAN DFPT permittivity and Born charges with their ground state (4 atoms, 432 k-points, 576-point k-mesh for the field's response in a reduced basis): 61 s on 4 vCPUs (AMD EPYC).", "The learned potential PET-OMAD, relaxation, and quasi-harmonic phonons in supercells (4-atom unit cell): 34 s on 4 vCPUs (Intel Xeon).", "Our DFT code, r²SCAN single point with band energies, 10 runs (4 atoms, 256 k-points): from 2 s to 3 s (both of those: bands at 52 k-points) on 4 vCPUs, summing to 21 s.", "The learned potential PET-MAD, relaxation, and quasi-harmonic phonons in supercells (4-atom unit cell): 55 s on 4 vCPUs (AMD EPYC)."]}}